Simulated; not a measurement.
{"formula": "UNpCl6", "space_group": "R-3", "property": "effective masses", "method": {"name": "r²SCAN+U without spin–orbit coupling or phonons, as the bare bands' conductivity masses, averaged over each edge's carriers at 300 K", "program": "The DFT code and BoltzTraP2 26.3.1"}, "notes": ["A carrier's mass is the harmonic mean over directions.", "The distance to the next band is the least at one k-point, among the states within 0.1 eV of the edge.", "A density-of-states mass is that of one band with both spins which would hold as many carriers.", "The moments are held in their order, which a real crystal may have lost at 300 K. Another order, even of nearly the same energy, can halve or double a heavy mass.", "Values are capped at 50 mₑ. A heavier mass is only rough, and the interpolation's noise can make it far too light.", "These masses can depend strongly on the U, and with the same U two codes differed by a quarter in one of our tests. Real carriers in such a crystal may hop as small polarons, which are left out.", "In reality an actinide's 5f bands are much changed by spin–orbit coupling and by correlation, which are left out, so the figures for any edge that is made of them are only a rough guide.", "Coordinates of k are in the reciprocal axes of the conventional cell.", "The remaining notes are on the crystal's structure and ground state.", "A partly filled 5f shell has several states in r²SCAN, and a calculation can end in one that is up to 0.1 eV per atom above the lowest, with another gap and another ranking of the magnetic orders.", "The ground state's moments on uranium and neptunium are the spins alone, without the orbital moments that spin–orbit coupling brings. The real moments on uranium and neptunium, and their order, may be quite different, or they may vanish.", "r²SCAN puts the filled 5f levels of neptunium too high and the empty ones too low, so the real gap may be much wider than r²SCAN's, as it was by 1.5 to 2 eV in our tests of three dioxides.", "r²SCAN+U can choose the wrong magnetic order, or give one to a crystal that really has none."], "caution": "Some of these results are doubtful; see the notes after them.", "values": {"electron_mass_mₑ": 26, "electron_masses_by_direction_mₑ": {"in the ab plane": 30, "along c": 21}, "electron_density_of_states_mass_mₑ": 11, "effective_density_of_conduction_states_at_300_K_per_cm3": 9e+20, "conduction_bottom_at": "zone-boundary point k = (0.5, 0, 0.5)", "distance_to_the_next_conduction_band_of_its_spin_eV": 0.07, "distance_to_the_conduction_bottom_of_the_other_spin_eV": 0.81, "hole_mass_mₑ": 45, "hole_masses_by_direction_mₑ": {"in the ab plane": "over 50", "along c": 37}, "hole_density_of_states_mass_mₑ": 24, "effective_density_of_valence_states_at_300_K_per_cm3": 2.9e+21, "valence_top_at": "zone-boundary point k = (0, 0.5, 1)", "distance_to_the_next_valence_band_of_its_spin_eV": 0.0, "distance_to_the_valence_top_of_the_other_spin_eV": "over 3"}, "structure": {"cell": {"a": 6.708, "c": 19.547}, "sites": [["U", "3a", 0, 0, 0], ["Np", "3b", 0, 0, 0.5], ["Cl", "18f", -0.0043, 0.3309, 0.7494]], "relaxed_in": "r²SCAN+U (U = 1 eV on uranium)", "starting_structure": "a calculated one from the Alexandria database"}, "ground_state": {"method": "r²SCAN+U", "program": "dft", "energy_above_hull_meV_per_atom": 93, "magnetic_order": "ferromagnetic"}, "notes_on_the_results": {"notes": ["Holes, whose edge lies at the zone-boundary point k = (0, 0.5, 1): 51 mₑ in the ab plane and 37.2 along c, with a harmonic mean of 45.3. Their density-of-states mass, that of one band with both spins which would hold as many carriers as all their valleys do, is 23.6 mₑ. At the edge's own wavevector, the next band of its spin lies 0.02 eV lower. Among the states within 0.1 eV of the edge, that vertical distance falls to zero. The other spin's edge lies about 3.10 eV lower.", "HSE06 puts the valence top at Γ, so the holes' masses may differ from these.", "The gap of these bands, 1.49 eV, is well under HSE06's, 2.72, so their edges may be other states than the real ones, or have other shapes.", "A check of the slopes at some points suggests that the interpolation makes the holes about 9% too heavy."], "on_the_method": {"known_error": "We have no test on magnets or on bands as narrow as its electrons' and holes', whose masses depend strongly on the functional and the U, and whose real carriers often hop as small polarons."}}, "run_times": {"this_property": ["r²SCAN+U single point with band energies, 4 runs (8 atoms, 200 k-points, spin-polarised): from 39 s (bands at 53 k-points) to 91 s (bands at 320 k-points) on 16 vCPUs (Intel Xeon), summing to 4.5 min.", "BoltzTraP2, band interpolation and Boltzmann transport (8 atoms, 7 bands, 53 irreducible k-points): 6 s on 4 vCPUs (AMD EPYC).", "Together these used 73 vCPU-minutes."]}}